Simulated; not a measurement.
{"formula": "TiCu2", "space_group": "Cmcm", "property": "core-level shift in X-ray photoemission", "of": {"line": "Cu 2p", "reference": "copper, in space group 225"}, "method": {"name": "r²SCAN without spin–orbit coupling, with a core electron lifted to the Fermi level on one atom in a supercell of 48 atoms, and the valence electrons relaxed (ΔSCF). Our own script subtracts the reference crystal's result", "program": "VASP 6.6.1", "known_error": "Our only tests on magnets were ten lines of Fe, Co, Ni, NiO, Co₃Sn₂S₂, CuBi₂O₄ and VN (to which r²SCAN gives moments), of which divalent Cu's lay 1.5 eV below the measured one, and the others from 0.7 below to 0.4 above, while in ionic oxides without moments most lines were about 1 eV too high."}, "notes": ["A positive shift is a higher binding energy than the reference's. The initial-state part is from the level's depth in the ground state, and the screening part is positive where the hole is screened less well than in the reference. Satellites, vibrations and surfaces are left out.", "The level's depth is from the crystal's own cell, and the screening part from two runs of the supercell with the same settings, with the hole and without. There the hole's atom is a species of its own, and the others may have softer PAW files.", "The reference was calculated at its measured structure.", "The remaining notes are on the crystal's structure and ground state.", "r²SCAN can give a metal moments that are too large, or that the real one lacks, and can choose the wrong order."], "structure": {"cell": {"a": 7.958, "b": 4.523, "c": 4.374}, "sites": [["Ti", "4c", 0, 0.2044, 0.25], ["Cu", "8g", 0.1733, 0.6871, 0.25]], "relaxed_in": "r²SCAN", "starting_structure": "a calculated one from the Materials Project"}, "values": {"binding_energy_from_the_fermi_level_eV": 933.48, "binding_energy_shift_eV": 0.78, "initial_state_part_eV": 0.97, "screening_part_eV": -0.19, "counted_from": "the Fermi level", "reference_counted_from": "the Fermi level"}, "ground_state": {"method": "r²SCAN", "program": "our DFT code", "energy_above_hull_meV_per_atom": 0, "magnetic_order": "antiferromagnetic"}, "notes_on_the_results": {"notes": ["The spins were started in the crystal's antiferromagnetic order. The reference, copper, is calculated with no moments allowed, so any shift includes what the moments themselves do."]}, "run_times": {"this_property": ["VASP, r²SCAN ground state with its core levels, 2 runs: 18 s (1 atom, 26×26×26 k-mesh) and 6.8 min (12 atoms, 576 k-points, spin-polarised) on 16 vCPUs (AMD EPYC).", "VASP, r²SCAN ΔSCF core-level binding energy from a ground state and a core-hole run, 2 runs: 3.9 min (27 atoms, 4×4×4 k-mesh) and 38 min (48 atoms, 45 k-points, spin-polarised) on 16 vCPUs (AMD EPYC).", "Together these used 13 vCPU-hours.", "Its runs, timed or not, include those on its reference."]}}